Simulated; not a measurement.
{"formula": "Zr2N2S", "space_group": "P6_3/mmc", "property": "effective masses", "method": {"name": "r²SCAN without spin–orbit coupling or phonons, as the bare bands' conductivity masses, averaged over each edge's carriers at 300 K", "program": "The DFT code and BoltzTraP2 26.3.1", "known_error": "In our tests against HSE06 with spin–orbit coupling, r²SCAN's mean masses were 8% off for the electrons of 12 semiconductors and 13% off for the holes of nine, which were mostly too light."}, "notes": ["A carrier's mass is the harmonic mean over directions.", "The distance to the next band is the least at one k-point, among the states within 0.1 eV of the edge."], "structure": {"cell": {"a": 3.617, "c": 12.87}, "sites": [["Zr", "4f", "1/3", "2/3", 0.1021], ["N", "4f", "1/3", "2/3", 0.5677], ["S", "2b", 0, 0, 0.25]], "relaxed_in": "r²SCAN", "starting_structure": "a measured one from the Crystallography Open Database"}, "values": {"electron_mass_mₑ": 0.44, "electron_masses_by_direction_mₑ": {"in the ab plane": 0.35, "along c": 0.85}, "electron_density_of_states_mass_mₑ": 0.75, "effective_density_of_conduction_states_at_300_K_per_cm3": 1.6e+19, "conduction_bottom_at": "K", "distance_to_the_next_conduction_band_eV": 0.38, "hole_mass_mₑ": 0.51, "hole_masses_by_direction_mₑ": {"in the ab plane": 0.57, "along c": 0.41}, "hole_density_of_states_mass_mₑ": 0.5, "effective_density_of_valence_states_at_300_K_per_cm3": 8.8e+18, "valence_top_at": "Γ", "distance_to_the_next_valence_band_eV": 0.7}, "ground_state": {"method": "r²SCAN", "program": "dft", "energy_above_hull_meV_per_atom": 0, "magnetic_order": "none"}, "notes_on_the_results": {"notes": ["The remaining notes are on the crystal's structure and ground state.", "At its size, the gap in r²SCAN is typically 20 to 40% too narrow, by our tests, and can be under half the real one."]}, "run_times": {"this_property": ["r²SCAN single point with band energies, 4 runs (10 atoms, 98 k-points): from 2 s (bands at 14 k-points) to 12 s (bands at 98 k-points) on 4 vCPUs, summing to 23 s.", "r²SCAN single point with band energies, 2 runs (10 atoms, 98 k-points, bands at 320 k-points): 6 to 8 s each on 16 vCPUs.", "BoltzTraP2, band interpolation and Boltzmann transport (10 atoms, 3 bands, 231 irreducible k-points): 28 s on 4 vCPUs (Intel Xeon).", "Together these used 7.1 vCPU-minutes."]}}